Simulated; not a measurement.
{"material": "amorphous La₃₉Hf₂₅Si₂₄Zr₁₂ oxide", "family": "amorphous high-κ oxides", "design": {"base": "La", "second": "Zr", "second_percent": 12, "third": "Si", "third_percent": 24, "fourth": "Hf", "fourth_percent": 25, "nitrogen": 0}, "nominal_atomic_percent": {"Hf": 8.91, "La": 13.9, "O": 64.35, "Si": 8.56, "Zr": 4.28}, "method": "One cell of this glass, which learned potentials quenched from the melt and DFT then relaxed. One cell's values scatter about the glass's. Springs kept the hot anions from pairing. So fast a quench leaves more disorder than a real glass has, and the composition may really crystallise or unmix. VASP then calculated the cells in r²SCAN+rVV10 at one k-point, without spin. A cell counts as relaxed if no force is over 0.15 eV/Å. A learned potential proposes how the ions follow a strain or a field, and directions in which it slides are pinned. That can leave one cell's modulus a fifth too high. The moduli are Voigt's averages, an upper bound. Neighbours are counted within 1.32 times the cation's usual distance to its three nearest anions, and their means are over the cations. The mean bond length averages each kind of bond's median. The formation energy is from the elements' crystals and molecules, whose runs had their own cutoff and k-meshes, with no correction. The electrons' responses are plain r²SCAN's. The spectrum is of independent electrons on a finer mesh, with the empty bands raised by HSE06's shift. Tauc's line is fitted where α is 30,000 to 200,000 per cm, and no gap is given where it ends well below the cells' lowest transitions. The index is at 633 nm, from ε∞ in a finite field, with that spectrum's dispersion.", "check_against_measurements": {"summary": "Against measurements on dense films and bulk glasses of oxides and oxynitrides, this method's mean error, and its root-mean-square error in a change, were: density 1% low and 5% (45 cases); Young's modulus 18% low and 21% (29 cases); index 1% high and 3% (34 cases); dielectric constant κ 3% low and 37% (76 cases); Tauc gap 13% low and 23% (31 cases, and 1 with no value). Over amorphous materials of all sorts, they were 1% high and 2% for 50 bond lengths, and 1% high and 13% for 53 coordination numbers. No formation energy or thermal conductivity was compared.", "properties": {"density": {"bar": "met", "least_change_taken_as_resolved": "12%"}, "Young's modulus": {"bar": "missed, with an error in a change of 21% (23% among films), against a bar of 11% and 64% for predicting no change", "least_change_taken_as_resolved": "26%"}, "refractive index": {"bar": "missed, with an error in a change of 4.1% among films, against a bar of 3.5% and 19% for predicting no change", "least_change_taken_as_resolved": "7%"}, "dielectric constant κ": {"bar": "missed, with an error in a change of 37% (45% among films), against a bar of 15% and 90% for predicting no change", "least_change_taken_as_resolved": "57%"}, "Tauc gap": {"bar": "missed, with an error in a change of 23%, against a bar of 9% and 39% for predicting no change", "least_change_taken_as_resolved": "26%"}, "mean bond length": {"bar": "missed, with an error in a change of 2.7% among films, against a bar of 2% and 22% for predicting no change", "least_change_taken_as_resolved": "4%"}, "mean coordination number": {"bar": "missed, with an error in a change of 13% (15% among films), against a bar of 10% and 69% for predicting no change", "least_change_taken_as_resolved": "17%"}}}, "known_limit": "In the comparison with measurements, five of nine films with much La or Zr had a calculated κ of 1.6 to 1.8 times the measured one, though two of LaLuO₃ had a third too little. So a rise in κ that comes from adding either may not be real.", "atoms_in_the_cell": {"Hf": 9, "La": 14, "O": 65, "Si": 8, "Zr": 5}, "density_g_per_cm3": 6.123, "youngs_modulus_gpa": 90.154, "mean_coordination": 6.028, "mean_bond_length_angstrom": 2.209, "formation_energy_ev_per_atom": -3.589, "static_dielectric_constant": 17.106, "refractive_index": 1.963, "tauc_gap_ev": 5.694, "bulk_modulus_gpa": 60.823, "shear_modulus_gpa": 35.976, "electronic_dielectric_constant": 3.753, "hse06_gap_between_levels_at_gamma_ev": 5.358, "failures": [], "structure_from_the_learned_potential": {"cubic_cell_side_angstrom": 11.326, "positions_angstrom": {"Hf": [[2.714, 5.062, 2.231], [2.295, 5.502, 6.456], [3.745, 8.493, 6.912], [4.847, 2.008, 3.098], [2.793, 6.063, 9.962], [5.305, 4.529, 8.083], [10.972, 1.302, 10.018], [0.355, 2.06, 6.731], [5.429, 7.766, 10.123]], "La": [[8.112, 8.193, 2.653], [0.242, 3.734, 3.883], [8.9, 4.763, 7.387], [2.219, 11.296, 4.466], [8.01, 4.212, 3.376], [5.902, 10.249, 4.794], [1.264, 7.65, 3.867], [10.51, 5.163, 0.404], [0.636, 8.454, 9.283], [4.075, 9.166, 1.755], [5.019, 6.431, 4.299], [8.611, 1.107, 1.647], [5.706, 0.887, 9.046], [5.526, 3.902, 0.447]], "O": [[9.747, 0.048, 6.516], [0.754, 5.585, 2.087], [5.299, 8.432, 8.3], [8.169, 9.564, 7.79], [3.528, 7.798, 10.806], [3.904, 1.945, 1.122], [0.282, 6.619, 6.008], [3.064, 4.588, 0.102], [5.776, 8.083, 5.964], [7.877, 4.297, 0.133], [10.122, 7.461, 3.936], [7.149, 10.595, 1.514], [2.888, 4.481, 8.532], [1.085, 3.809, 6.294], [6.758, 5.799, 7.46], [4.764, 3.023, 9.744], [1.461, 2.23, 11.248], [6.606, 2.438, 2.275], [9.877, 3.589, 2.189], [8.939, 7.052, 6.388], [3.238, 0.919, 9.126], [2.249, 5.154, 4.285], [9.989, 10.316, 2.508], [0.893, 11.074, 9.363], [3.753, 2.06, 4.937], [5.03, 5.797, 9.783], [1.742, 0.546, 6.93], [8.463, 9.362, 10.933], [1.755, 0.509, 1.893], [5.626, 8.574, 3.261], [6.288, 8.287, 0.614], [9.901, 7.538, 9.35], [7.146, 6.216, 3.298], [1.99, 3.045, 2.425], [8.898, 1.21, 4.085], [9.554, 0.235, 9.117], [10.64, 0.622, 0.497], [4.585, 4.18, 2.702], [3.445, 6.92, 2.484], [8.242, 9.646, 4.584], [0.358, 9.001, 0.068], [2.969, 7.237, 5.534], [4.294, 5.173, 6.459], [2.678, 9.729, 8.152], [5.882, 10.183, 10.396], [2.549, 7.017, 8.065], [4.466, 0.036, 3.121], [1.871, 9.401, 2.506], [7.526, 0.725, 7.486], [7.656, 3.677, 5.674], [0.299, 1.475, 4.797], [3.601, 9.705, 5.359], [6.167, 1.516, 4.914], [7.36, 1.803, 10.8], [0.394, 9.799, 4.795], [0.877, 2.405, 8.75], [9.797, 5.056, 4.968], [7.376, 3.65, 8.908], [9.768, 2.648, 6.929], [4.843, 0.257, 6.784], [0.887, 6.175, 10.291], [9.033, 6.994, 0.503], [9.739, 3.025, 10.156], [5.282, 2.711, 7.183], [7.408, 7.392, 9.569]], "Si": [[8.099, 3.169, 10.3], [2.268, 1.907, 1.318], [10.114, 6.627, 5.318], [6.975, 9.751, 0.173], [8.793, 11.037, 7.807], [4.91, 1.67, 6.018], [8.76, 7.798, 10.438], [2.175, 11.25, 8.361]], "Zr": [[9.966, 10.647, 4.56], [0.349, 10.343, 1.407], [8.19, 1.816, 5.852], [2.712, 2.845, 9.723], [7.215, 7.81, 7.361]]}}, "structure_relaxed_by_dft": {"cubic_cell_side_angstrom": 11.265, "positions_angstrom": {"Hf": [[2.706, 5.021, 2.213], [2.286, 5.403, 6.409], [3.733, 8.449, 6.868], [4.777, 2.046, 3.058], [2.797, 6.063, 9.904], [5.32, 4.507, 8.031], [10.908, 1.328, 9.957], [0.309, 1.979, 6.68], [5.383, 7.796, 10.073]], "La": [[8.086, 8.194, 2.688], [0.229, 3.656, 3.822], [8.92, 4.764, 7.412], [2.212, 11.223, 4.405], [7.923, 4.183, 3.429], [5.879, 10.233, 4.753], [1.282, 7.615, 3.895], [10.426, 5.161, 0.364], [0.523, 8.337, 9.08], [4.018, 9.134, 1.747], [5.007, 6.412, 4.278], [8.591, 1.158, 1.68], [5.676, 0.897, 8.994], [5.53, 3.915, 0.423]], "O": [[9.832, 0.074, 6.591], [0.734, 5.437, 2.071], [5.294, 8.498, 8.257], [8.372, 9.408, 7.847], [3.491, 7.797, 10.768], [3.936, 1.952, 1.012], [0.284, 6.559, 6.052], [3.069, 4.596, 0.122], [5.757, 8.07, 5.942], [7.822, 4.369, 11.261], [10.102, 7.394, 3.915], [7.159, 10.555, 1.542], [2.861, 4.469, 8.456], [1.048, 3.726, 6.226], [6.767, 5.804, 7.458], [4.752, 3.037, 9.669], [1.441, 2.289, 11.185], [6.558, 2.453, 2.255], [9.75, 3.513, 2.165], [8.904, 7.012, 6.355], [3.209, 0.891, 9.099], [2.223, 5.09, 4.267], [9.989, 10.301, 2.538], [0.813, 11.021, 9.235], [3.662, 2.078, 4.896], [4.997, 5.807, 9.697], [1.772, 0.55, 6.852], [8.452, 9.282, 10.889], [1.838, 0.414, 1.716], [5.61, 8.549, 3.238], [6.247, 8.265, 0.627], [9.812, 7.19, 9.416], [7.141, 6.214, 3.323], [2.111, 2.914, 2.481], [8.812, 1.306, 4.134], [9.403, 0.319, 9.154], [10.598, 0.671, 0.508], [4.595, 4.208, 2.706], [3.395, 6.886, 2.479], [8.232, 9.687, 4.638], [0.285, 8.956, 11.19], [2.951, 7.156, 5.521], [4.309, 5.138, 6.406], [2.638, 9.656, 8.095], [5.874, 10.167, 10.359], [2.534, 6.998, 8.023], [4.413, 0.063, 3.078], [1.786, 9.326, 2.468], [7.45, 0.551, 7.39], [7.546, 3.715, 5.727], [0.225, 1.365, 4.728], [3.544, 9.591, 5.253], [6.08, 1.561, 4.859], [7.334, 1.827, 10.761], [0.404, 9.72, 4.867], [0.879, 2.393, 8.669], [9.772, 4.988, 4.953], [7.319, 3.542, 8.763], [9.683, 2.64, 6.911], [4.758, 0.226, 6.694], [0.891, 6.127, 10.221], [8.925, 6.956, 0.623], [9.704, 3.084, 10.022], [5.219, 2.667, 7.153], [7.331, 7.362, 9.553]], "Si": [[8.06, 3.165, 10.184], [2.307, 1.868, 1.255], [10.077, 6.565, 5.301], [6.969, 9.718, 0.195], [8.801, 10.947, 7.808], [4.818, 1.665, 5.968], [8.681, 7.686, 10.449], [2.15, 11.181, 8.297]], "Zr": [[9.979, 10.676, 4.586], [0.326, 10.266, 1.312], [8.069, 1.85, 5.889], [2.697, 2.844, 9.646], [7.2, 7.786, 7.345]]}}, "run_times": ["melt and quench on the learned potential PET-MAD-S 1.6 (with VASP's single points, to correct its pressure), 6 runs (101 atoms): 7,155 to 10,515 s each on 4 vCPUs (AMD EPYC).", "r²SCAN+rVV10 relaxation in VASP, 6 runs (101 atoms): 324 to 1,004 s each on 16 vCPUs (AMD EPYC, Intel Xeon).", "r²SCAN response to a field in VASP, 4 runs (101 atoms): 1,954 to 3,930 s each on 16 vCPUs (AMD EPYC, Intel Xeon).", "r²SCAN+rVV10 force constants in VASP, 4 runs (101 atoms): 825 to 1,465 s each on 16 vCPUs (AMD EPYC, Intel Xeon).", "r²SCAN+rVV10 elastic constants in VASP, 6 runs (101 atoms): 1,250 to 3,007 s each on 16 vCPUs (AMD EPYC, Intel Xeon).", "HSE06 levels in VASP, 4 runs (101 atoms): 216 to 500 s each on 16 vCPUs (AMD EPYC).", "r²SCAN optical spectrum in VASP, 4 runs (101 atoms): 936 to 1,452 s each on 16 vCPUs (AMD EPYC)."]}